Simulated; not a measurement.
{"formula": "Sr2ScPt4Sn3", "space_group": "P-4m2", "property": "Mössbauer parameters", "of": {"nucleus": "119Sn"}, "method": {"name": "r²SCAN", "program": "dft", "known_error": "In our tests its isomer shifts missed 27 measured ones by 0.12 mm/s on average, and its splittings were typically a quarter off, and too large for tin(II)."}, "notes": ["The parameters are for atoms at rest. Velocities are for the γ ray of 23.87 keV. The splitting has the sign of eQVzz, for the excited level's tabulated quadrupole moment Q of −132 mb (Stone, IAEA, INDC(NDS)-0833, 2021). A site's number counts its element's sites in the structure's order.", "The isomer shift is against CaSnO₃ or SnO₂, from the density at the nucleus by a straight line that is fitted to the measured shifts of 27 sites. How well it ranks similar crystals hasn't been tested.", "Spin–orbit coupling is left out, which can move the gradients at and beside Pt and Sn. In our tests it moved some heavy elements' by next to nothing, and Bi's in Bi₂Se₃ by over half."], "values": {"sites": {"Sn1": {"isomer_shift_mm_per_s": 1.53, "quadrupole_splitting_mm_per_s": -0.31, "Vzz_1e21_V_per_m2": 3.73, "asymmetry": 0, "Vzz_axis": "along c"}, "Sn2": {"isomer_shift_mm_per_s": 1.64, "quadrupole_splitting_mm_per_s": 0.3, "Vzz_1e21_V_per_m2": -3.47, "asymmetry": 0.49, "Vzz_axis": "along c (towards a neighbouring Pt)"}}, "mean_isomer_shift_mm_per_s": 1.61}, "structure": {"cell": {"a": 4.577, "c": 11.021}, "sites": [["Sr", "2g", 0, 0.5, 0.262], ["Sc", "1a", 0, 0, 0], ["Pt", "1c", 0.5, 0.5, 0.5], ["Pt", "1d", 0, 0, 0.5], ["Pt", "2g", 0, 0.5, 0.8651], ["Sn", "1b", 0.5, 0.5, 0], ["Sn", "2g", 0, 0.5, 0.6253]], "relaxed_in": "r²SCAN", "starting_structure": "a calculated one from the Alexandria database"}, "ground_state": {"method": "r²SCAN", "program": "dft", "energy_above_hull_meV_per_atom": 46, "magnetic_order": "none"}, "notes_on_the_results": {"notes": ["By Löwdin's projections, Sn1's valence shell holds 1.37 s and 3.07 p electrons, of which the p orbital along the axis of Vzz holds 0.99 electrons, and the two across it 1.04 each on average; Sn2's valence shell holds 1.35 s and 2.84 p electrons, of which the p orbital along the axis of Vzz holds 0.95 electrons, and the two across it 0.95 each on average. These counts move charge from anions to cations, so they compare only between sites with like neighbours, and to about 0.03 electron. In our tests an imbalance of under 0.2 electron followed the gradient poorly. In a few test crystals an s electron was worth about +3.6 mm/s of shift, and a p electron −0.4."]}, "run_times": {"this_property": ["r²SCAN single point with electric field gradients (10 atoms, 1,620 k-points): 24 s on 16 vCPUs (AMD EPYC).", "r²SCAN single point with electric field gradients (10 atoms, 784 k-points): 55 s on 4 vCPUs (AMD EPYC).", "r²SCAN single point (10 atoms, 384 k-points): 50 s on 4 vCPUs (AMD EPYC).", "Together these used 13 vCPU-minutes."]}}